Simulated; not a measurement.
{"formula": "HfVB3", "space_group": "Cmcm", "property": "electric field gradients and quadrupole couplings", "method": {"name": "r²SCAN", "program": "dft", "known_error": "In our tests on 74 crystals, 83 quadrupole couplings of various elements lay typically 10% from the measured ones, and within 25% four times in five, though small ones can be far off."}, "notes": ["The gradients are for atoms at rest. Vzz is the tensor's principal value of largest size. A coupling is the size of eQVzz/h, for the isotope's tabulated quadrupole moment Q (Stone, IAEA, INDC(NDS)-0833, 2021). A site's number counts its element's sites in the structure's order.", "Spin–orbit coupling is left out, which can move the gradients at and beside Hf. In our tests it moved some heavy elements' by next to nothing, and Bi's in Bi₂Se₃ by over half."], "caution": "Some of these results are doubtful; see the notes after them.", "values": {"sites": {"Hf": {"Vzz_1e21_V_per_m2": 7.08, "asymmetry": 0.89, "isotope": "177Hf", "quadrupole_coupling_size_MHz": 577, "highest_NQR_line_MHz": 113}, "V": {"Vzz_1e21_V_per_m2": -4.45, "asymmetry": 0.69, "isotope": "51V", "quadrupole_coupling_size_MHz": 5.59, "highest_NQR_line_MHz": 1.14}, "B1": {"Vzz_1e21_V_per_m2": 0.29, "asymmetry": 0.37, "Vzz_axis": "along b (towards a neighbouring B)", "isotope": "11B", "quadrupole_coupling_size_MHz": 0.286, "highest_NQR_line_MHz": 0.146}, "B2": {"Vzz_1e21_V_per_m2": 0.2, "asymmetry": 0.72, "Vzz_axis": "along b (towards a neighbouring B)", "isotope": "11B", "quadrupole_coupling_size_MHz": 0.196, "highest_NQR_line_MHz": 0.106}, "B3": {"Vzz_1e21_V_per_m2": -0.26, "asymmetry": 0.03, "Vzz_axis": "along b", "isotope": "11B", "quadrupole_coupling_size_MHz": 0.252, "highest_NQR_line_MHz": 0.126}}}, "structure": {"cell": {"a": 3.293, "b": 18.906, "c": 3.082}, "sites": [["Hf", "4c", 0, 0.0733, 0.25], ["V", "4c", 0, 0.7932, 0.25], ["B", "4c", 0, 0.3776, 0.25], ["B", "4c", 0, 0.4759, 0.25], ["B", "4c", 0, 0.6724, 0.25]], "relaxed_in": "r²SCAN", "starting_structure": "a calculated one from the Alexandria database"}, "ground_state": {"method": "r²SCAN", "program": "dft", "energy_above_hull_meV_per_atom": 88, "magnetic_order": "none"}, "notes_on_the_results": {"notes": ["By Löwdin's projections, B1's p orbital along the axis of Vzz holds 0.83 electrons, and the two across it 0.90 each on average; B2's p orbital along the axis of Vzz holds 0.83 electrons, and the two across it 0.89 each on average; B3's p orbital along the axis of Vzz holds 0.96 electrons, and the two across it 0.88 each on average. These counts move charge from anions to cations, so they compare only between sites with like neighbours, and to about 0.03 electron. In our tests an imbalance of under 0.2 electron followed the gradient poorly.", "At Hf and V, a coarser mesh of k-points may change the gradient by up to a quarter, or by 0.04 × 10²¹ V/m² where it is small.", "Where the asymmetry is near 1, Vzz's sign and axis say little."]}, "run_times": {"this_property": ["r²SCAN single point with electric field gradients, 2 runs (10 atoms): 14 s (1,920 k-points) and 17 s (4,104 k-points) on 16 vCPUs (AMD EPYC).", "r²SCAN single point (10 atoms, 900 k-points): 27 s on 4 vCPUs (AMD EPYC).", "Together these used 10 vCPU-minutes."]}}